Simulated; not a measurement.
{"series": "Ions by the loss of X from MnX3, in the gas", "what_changes": "the ligand X", "about": "These values are gathered from the members' own records, and the series may have further members that aren't given here. A pair of members is compared in the methods that have both. The methods disagree on it if two put it in opposite orders, each by more than any stated margin, and it's otherwise too close to tell if one is within that margin. Signs are counted likewise. A percentage is null where the mean size is within the margin. Agreement between methods doesn't show that they're right.", "quantities": [{"quantity": "the threshold at 0 K of dissociative attachment, with the electron on what is lost, in eV", "methods_and_checks": ["A threshold is the least energy that an electron has to bring for the parts at rest, with no barrier or resonance calculated, and a negative one means that the step gives out energy. Single points in PySCF, in a triple-zeta basis with diffuse functions (quadruple zeta for CCSD(T)), on ωB97X-D3(BJ) structures, with a shared spin–orbit shift and, unless the value is vertical, zero-point energy. A member may never have been made. Each ion has the lowest form that any start reached. Other isomers weren't searched for, and may lie lower. Thresholds of attachment aren't checked against measurements."], "members": [{"member": "e⁻ + MnF3 → MnF2 + F⁻ (X = F)", "ωB97M-V": -0.19, "PBE0-D3(BJ)": -0.12, "r²SCAN-D4": 0.32, "B2GP-PLYP-D3(BJ)": -0.43, "CCSD(T)": -0.29}, {"member": "e⁻ + MnCl3 → MnCl2 + Cl⁻ (X = Cl)", "ωB97M-V": -1.98, "PBE0-D3(BJ)": -1.78, "r²SCAN-D4": -1.34, "B2GP-PLYP-D3(BJ)": -2.03, "CCSD(T)": -2.02}, {"member": "e⁻ + MnBr3 → MnBr2 + Br⁻ (X = Br)", "ωB97M-V": -2.24, "PBE0-D3(BJ)": -2.0, "r²SCAN-D4": -1.59, "B2GP-PLYP-D3(BJ)": -2.28, "CCSD(T)": -2.29}, {"member": "e⁻ + MnI3 → MnI2 + I⁻ (X = I)", "note": "In ωB97M-V, MnI3 is a mixture of spins (⟨S²⟩ is 6.90, against 6.00 for a pure quintet), and no energy is corrected for that.", "ωB97M-V": -2.2, "PBE0-D3(BJ)": -2.04, "r²SCAN-D4": -1.99, "B2GP-PLYP-D3(BJ)": -2.11, "CCSD(T)": -2.27}], "agreement": {"margin": 0.05, "all methods": {"on_each_member's_sign": {"agree": 3, "disagree": 1}, "on_each_pair's_order": {"agree": 5, "disagree": 1}}, "PBE0-D3(BJ) against ωB97M-V": {"on_each_member's_sign": {"agree": 4, "disagree": 0}, "on_each_pair's_order": {"agree": 5, "disagree": 0, "too_close_to_tell": 1}, "mean_difference": 0.168, "mean_absolute_difference_as_percent_of_the_mean_size": 10.1, "mean_absolute_difference_in_changes_between_members_as_percent_of_their_mean_size": 8.6}, "r²SCAN-D4 against ωB97M-V": {"on_each_member's_sign": {"agree": 3, "disagree": 1}, "on_each_pair's_order": {"agree": 5, "disagree": 0, "too_close_to_tell": 1}, "mean_difference": 0.503, "mean_absolute_difference_as_percent_of_the_mean_size": 30.4, "mean_absolute_difference_in_changes_between_members_as_percent_of_their_mean_size": 22.8}, "B2GP-PLYP-D3(BJ) against ωB97M-V": {"on_each_member's_sign": {"agree": 4, "disagree": 0}, "on_each_pair's_order": {"agree": 5, "disagree": 0, "too_close_to_tell": 1}, "mean_difference": -0.06, "mean_absolute_difference_as_percent_of_the_mean_size": 6.4, "mean_absolute_difference_in_changes_between_members_as_percent_of_their_mean_size": 15.7}, "CCSD(T) against ωB97M-V": {"on_each_member's_sign": {"agree": 4, "disagree": 0}, "on_each_pair's_order": {"agree": 5, "disagree": 0, "too_close_to_tell": 1}, "mean_difference": -0.065, "mean_absolute_difference_as_percent_of_the_mean_size": 3.9, "mean_absolute_difference_in_changes_between_members_as_percent_of_their_mean_size": 3.1}}}, {"quantity": "the threshold at 0 K of dissociative ionisation, in eV", "methods_and_checks": ["A threshold is the least energy that an electron has to bring for the parts at rest, with no barrier or resonance calculated, and a negative one means that the step gives out energy. Single points in PySCF, in a triple-zeta basis with diffuse functions (quadruple zeta for CCSD(T)), on ωB97X-D3(BJ) structures, with a shared spin–orbit shift and, unless the value is vertical, zero-point energy. A member may never have been made. Each ion has the lowest form that any start reached. Other isomers weren't searched for, and may lie lower. The check that follows covers only the members that are marked as within it. On 16 measured thresholds of dissociative ionisation (of halomethanes, three hydrides and three carbonyls), ωB97M-V is off by a mean of 0.25 eV (2.1%), which passes the limit of 3% that was set beforehand, as do its trends."], "members": [{"member": "e⁻ + MnF3 → MnF2⁺ + F + 2 e⁻ (X = F)", "ωB97M-V": 14.28, "PBE0-D3(BJ)": 14.17, "r²SCAN-D4": 14.28, "B2GP-PLYP-D3(BJ)": 14.24, "CCSD(T)": 14.39}, {"member": "e⁻ + MnCl3 → MnCl2⁺ + Cl + 2 e⁻ (X = Cl)", "note": "In the reference determinant of CCSD(T), MnCl2⁺ is a mixture of spins (⟨S²⟩ is 6.48, against 6.00 for a pure quintet), which makes CCSD(T) and B2GP-PLYP-D3(BJ) less sure.", "ωB97M-V": 12.36, "PBE0-D3(BJ)": 12.33, "r²SCAN-D4": 12.46, "B2GP-PLYP-D3(BJ)": 12.45, "CCSD(T)": 12.37}, {"member": "e⁻ + MnBr3 → MnBr2⁺ + Br + 2 e⁻ (X = Br)", "note": "In ωB97M-V, MnBr2⁺ is a mixture of spins (⟨S²⟩ is 6.80, against 6.00 for a pure quintet), and no energy is corrected for that.", "ωB97M-V": 11.27, "PBE0-D3(BJ)": 11.4, "r²SCAN-D4": 11.8, "B2GP-PLYP-D3(BJ)": 11.27, "CCSD(T)": 11.39}, {"member": "e⁻ + MnI3 → MnI2⁺ + I + 2 e⁻ (X = I)", "note": "The spin–orbit shift, which is only rough for a transition metal's ions, is 0.57 eV for this value. In ωB97M-V, MnI3 is a mixture of spins (⟨S²⟩ is 6.90, against 6.00 for a pure quintet), and no energy is corrected for that. Its own record has more doubts.", "ωB97M-V": 10.08, "PBE0-D3(BJ)": 10.04, "r²SCAN-D4": 9.96, "B2GP-PLYP-D3(BJ)": 10.14, "CCSD(T)": 10.04}], "agreement": {"margin": 0.05, "all methods": {"on_each_member's_sign": {"agree": 4, "disagree": 0}, "on_each_pair's_order": {"agree": 6, "disagree": 0}}, "PBE0-D3(BJ) against ωB97M-V": {"on_each_member's_sign": {"agree": 4, "disagree": 0}, "on_each_pair's_order": {"agree": 6, "disagree": 0}, "mean_difference": -0.0125, "mean_absolute_difference_as_percent_of_the_mean_size": 0.6, "mean_absolute_difference_in_changes_between_members_as_percent_of_their_mean_size": 5.3}, "r²SCAN-D4 against ωB97M-V": {"on_each_member's_sign": {"agree": 4, "disagree": 0}, "on_each_pair's_order": {"agree": 6, "disagree": 0}, "mean_difference": 0.128, "mean_absolute_difference_as_percent_of_the_mean_size": 1.6, "mean_absolute_difference_in_changes_between_members_as_percent_of_their_mean_size": 15.0}, "B2GP-PLYP-D3(BJ) against ωB97M-V": {"on_each_member's_sign": {"agree": 4, "disagree": 0}, "on_each_pair's_order": {"agree": 6, "disagree": 0}, "mean_difference": 0.0275, "mean_absolute_difference_as_percent_of_the_mean_size": 0.4, "mean_absolute_difference_in_changes_between_members_as_percent_of_their_mean_size": 3.3}, "CCSD(T) against ωB97M-V": {"on_each_member's_sign": {"agree": 4, "disagree": 0}, "on_each_pair's_order": {"agree": 6, "disagree": 0}, "mean_difference": 0.05, "mean_absolute_difference_as_percent_of_the_mean_size": 0.6, "mean_absolute_difference_in_changes_between_members_as_percent_of_their_mean_size": 4.2}}}, {"quantity": "the threshold at 0 K of dissociative attachment, with the electron on what remains, in eV", "methods_and_checks": ["A threshold is the least energy that an electron has to bring for the parts at rest, with no barrier or resonance calculated, and a negative one means that the step gives out energy. Single points in PySCF, in a triple-zeta basis with diffuse functions (quadruple zeta for CCSD(T)), on ωB97X-D3(BJ) structures, with a shared spin–orbit shift and, unless the value is vertical, zero-point energy. A member may never have been made. Each ion has the lowest form that any start reached. Other isomers weren't searched for, and may lie lower. Thresholds of attachment aren't checked against measurements."], "members": [{"member": "e⁻ + MnF3 → MnF2⁻ + F (X = F)", "note": "In the reference determinant of CCSD(T), MnF2⁻ is a mixture of spins (⟨S²⟩ is 6.52, against 6.00 for a pure quintet), which makes CCSD(T) and B2GP-PLYP-D3(BJ) less sure.", "ωB97M-V": 1.91, "PBE0-D3(BJ)": 2.12, "r²SCAN-D4": 2.62, "B2GP-PLYP-D3(BJ)": 1.99, "CCSD(T)": 2.06}, {"member": "e⁻ + MnCl3 → MnCl2⁻ + Cl (X = Cl)", "note": "In the reference determinant of B2GP-PLYP-D3(BJ), MnCl2⁻ is a mixture of spins (⟨S²⟩ is 6.61, against 6.00 for a pure quintet), which makes B2GP-PLYP-D3(BJ) less sure.", "ωB97M-V": -0.02, "PBE0-D3(BJ)": 0.41, "r²SCAN-D4": 0.9, "B2GP-PLYP-D3(BJ)": 0.2, "CCSD(T)": 0.15}, {"member": "e⁻ + MnBr3 → MnBr2⁻ + Br (X = Br)", "note": "In the reference determinant of B2GP-PLYP-D3(BJ), MnBr2⁻ is a mixture of spins (⟨S²⟩ is 6.62, against 6.00 for a pure quintet), which makes B2GP-PLYP-D3(BJ) less sure.", "ωB97M-V": -0.72, "PBE0-D3(BJ)": -0.15, "r²SCAN-D4": 0.33, "B2GP-PLYP-D3(BJ)": -0.4, "CCSD(T)": -0.47}, {"member": "e⁻ + MnI3 → MnI2⁻ + I (X = I)", "note": "In ωB97M-V, MnI3 is a mixture of spins (⟨S²⟩ is 6.90, against 6.00 for a pure quintet), and no energy is corrected for that. In the reference determinant of B2GP-PLYP-D3(BJ), MnI2⁻ is a mixture of spins (⟨S²⟩ is 6.56, against 6.00 for a pure quintet), which makes B2GP-PLYP-D3(BJ) less sure.", "ωB97M-V": -1.11, "PBE0-D3(BJ)": -0.59, "r²SCAN-D4": -0.48, "B2GP-PLYP-D3(BJ)": -0.64, "CCSD(T)": -0.85}], "agreement": {"margin": 0.05, "all methods": {"on_each_member's_sign": {"agree": 2, "disagree": 1, "too_close_to_tell": 1}, "on_each_pair's_order": {"agree": 6, "disagree": 0}}, "PBE0-D3(BJ) against ωB97M-V": {"on_each_member's_sign": {"agree": 3, "disagree": 0, "too_close_to_tell": 1}, "on_each_pair's_order": {"agree": 6, "disagree": 0}, "mean_difference": 0.433, "mean_absolute_difference_as_percent_of_the_mean_size": 46.0, "mean_absolute_difference_in_changes_between_members_as_percent_of_their_mean_size": 12.0}, "r²SCAN-D4 against ωB97M-V": {"on_each_member's_sign": {"agree": 2, "disagree": 1, "too_close_to_tell": 1}, "on_each_pair's_order": {"agree": 6, "disagree": 0}, "mean_difference": 0.828, "mean_absolute_difference_as_percent_of_the_mean_size": 88.0, "mean_absolute_difference_in_changes_between_members_as_percent_of_their_mean_size": 15.1}, "B2GP-PLYP-D3(BJ) against ωB97M-V": {"on_each_member's_sign": {"agree": 3, "disagree": 0, "too_close_to_tell": 1}, "on_each_pair's_order": {"agree": 6, "disagree": 0}, "mean_difference": 0.273, "mean_absolute_difference_as_percent_of_the_mean_size": 29.0, "mean_absolute_difference_in_changes_between_members_as_percent_of_their_mean_size": 13.0}, "CCSD(T) against ωB97M-V": {"on_each_member's_sign": {"agree": 3, "disagree": 0, "too_close_to_tell": 1}, "on_each_pair's_order": {"agree": 6, "disagree": 0}, "mean_difference": 0.208, "mean_absolute_difference_as_percent_of_the_mean_size": 22.1, "mean_absolute_difference_in_changes_between_members_as_percent_of_their_mean_size": 4.2}}}]}